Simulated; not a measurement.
{"formula": "RbKCaCl4", "space_group": "I4mm", "property": "orbital make-up of the electronic states", "method": {"name": "r²SCAN+rVV10, with Löwdin's projections of the states", "program": "our DFT code", "known_error": "In our tests on 61 crystals, our DFT code and VASP agreed within 0.05 eV on a centre and 1 point on a share nine times in ten, but another choice of orbitals often changes a share by 10 to 60% of itself, and typically moves a centre by 0.1 eV, or by 0.3 for an early metal's d and 0.7 for a metal's p."}, "notes": ["Our DFT code projects the states on free atoms' orbitals, made orthogonal by Löwdin's method, and our own script averages over energy, so counts and shares are approximate.", "A shell's centre is the mean energy of the middle 80% of its filled states, over all its element's atoms, and its marks are the means around their 10% and 90% points. Its count includes its share of the bonds, so a formally empty shell has one too.", "Energies are from the valence-band top, and states are counted down to −17 eV. A shell may have gaps between its marks, so its centre is a mean and needn't be a level. Weight in a distant band can pull a mark far out, and the centre too.", "The shares of the highest filled and the lowest empty state are means over any states that are degenerate with them. Those within 0.3 eV can differ, since a flatter band nearby can outweigh that state.", "The empty d shell of Ca is projected on for the shares, and not for the counts.", "The d shell of Ca is wide enough to take in part of the neighbours' states, so its weight in the filled states can be too high.", "These states are calculated without spin–orbit coupling, which would split Rb 4p.", "The remaining notes are on the crystal's structure and ground state.", "The gap of a halide in r²SCAN+rVV10 is typically 25 to 35% too narrow, by our tests."], "caution": "Some of these results are doubtful; see the notes after them.", "values": {"filled_shells": {"Rb 4p": {"electrons_per_atom": 6.0, "centre_eV": -8.63, "lower_mark_eV": -8.7, "upper_mark_eV": -8.6}, "K 3p": {"electrons_per_atom": 6.0, "centre_eV": -11.65, "lower_mark_eV": -11.7, "upper_mark_eV": -11.6}, "Cl 3p": {"electrons_per_atom": 5.8, "centre_eV": -0.99, "lower_mark_eV": -2.1, "upper_mark_eV": -0.2}}, "shares_within_0.3_eV_of_the_valence_band_top_percent": {"Cl 3p": 98, "Ca 3d": 1, "the rest": 1}, "shares_within_0.3_eV_of_the_conduction_band_bottom_percent": {"Cl 3p": 2, "Ca 3d": 1, "the rest": 98}, "shares_of_the_highest_filled_state_percent": {"Cl 3p": 99}, "shares_of_the_lowest_empty_state_percent": {"Ca 3d": 1, "the rest": 99}}, "structure": {"cell": {"a": 5.27, "c": 16.097}, "sites": [["Rb", "2a", 0, 0, 0], ["K", "2a", 0, 0, 0.2809], ["Ca", "2a", 0, 0, 0.6395], ["Cl", "2a", 0, 0, 0.4716], ["Cl", "2a", 0, 0, 0.806], ["Cl", "4b", 0, 0.5, 0.1427]], "relaxed_in": "r²SCAN+rVV10", "starting_structure": "a calculated one from the Alexandria database"}, "ground_state": {"method": "r²SCAN+rVV10", "program": "our DFT code", "energy_above_hull_meV_per_atom": 48, "magnetic_order": "none"}, "notes_on_the_results": {"notes": ["The highest energy at which Rb 4p holds most of the states is −8.59 eV, and the next band begins 5.70 eV above that. The highest energy at which K 3p holds most of the states is −11.54 eV, and the next band begins 2.85 eV above that.", "The rest of the states lies in shells that aren't named, such as most elements' outer s, or in no orbital, as between the atoms. At the conduction-band bottom it is so large that the named shells are a poor description. Most metals' empty p shells aren't projected on, so their neighbours' counts and shares take in part of that weight."]}, "run_times": {"this_property": ["Our DFT code, r²SCAN+rVV10 single point with density of states, 2 runs (7 atoms, 5×5×5 k-mesh, 11×11×11 k-mesh for the density of states): 23 to 26 s each on 16 vCPUs (Intel Xeon).", "Of these, the runs added for the analysis of the shells (methods run: r²SCAN+rVV10) used 6.9 vCPU-minutes.", "Of these, the runs added for the analysis of the band edges (methods run: r²SCAN+rVV10) used 6.1 vCPU-minutes.", "A calculation may also rest on runs that weren't added for it."]}}